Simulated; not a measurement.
{"step": "SiH2I* → SiHI* + H*", "face": "C54-TiSi₂(131)", "about": "Part of a network of reactions for the thermal atomic layer deposition of TiSi2 on itself. The slab was cut from the crystal at rev-vdW-DF2's lattice (a = 4.805, b = 8.267, c = 8.541 Å), and is 7.5 Å thick, with its lowest 50% of atoms held and Si and Ti outermost. In rev-vdW-DF2 its surface energy is 10% above that of the lowest face that was tried, (111), at chemical potentials midway between those of the film's equilibria with its two neighbouring solids. In rev-vdW-DF2's tests of this slab with Cl, CO and an adatom, a finer k-mesh than the energies' moved an energy of adsorption by up to 0.01 eV (0.8%), a wider cell (where the site was the same) by 0.008 eV (0.5%), and more held layers by 0.01 eV (0.7%), where the percentages are of those energies' mean size. By rev-vdW-DF2's static energies this ending would take up more Si even at the film's Si-poor limit, so a lone fragment here binds to a face that would probably be partly covered. The film is taken to be this form of the crystal, though it may grow in another, or be amorphous.", "method": "Plane-wave PAW DFT in our DFT code. rev-vdW-DF2 made the structures and vibrations, from starts that learned potentials proposed, and r²SCAN+rVV10, optB88-vdW and RPBE are single points on those structures. optB88-vdW is close kin to rev-vdW-DF2, so their agreement shows little, and RPBE has no dispersion, so it binds large fragments too weakly. A star marks what is adsorbed. Each fragment is alone in its cell on a clean face, where a film that grows is crowded and rough. Energies are electronic, with no zero-point energy unless they say so. The slab is Ti24Si48, with its lowest 36 atoms held, in a cell of 1.11 nm² by 25 Å, with a dipole correction. Its k-mesh is 2×2 shifted for structures and 3×3 shifted for energies, which are extrapolated from a Gaussian smearing of 0.2 eV. Each energy had a search for lower electronic states. rev-vdW-DF2's also tested for a magnet, and the other methods have spin only where it found one. Wavenumbers are with the slab held still, so by the reduced mass the stretch of a bond to one of its atoms is too low, by up to about half where that atom is much the lighter. Reactants and products are each at their lowest found, and apart, from runs that aren't among those timed here. Atoms count as bonded within 1.22 times the sum of their covalent radii plus 0.1 Å, and hollows of different stacking aren't told apart.", "search": "The learned potential PET-MAD began 18 scans and 40 guesses with the bonds half made, and refined the lowest, which it also tried at 24 other places. Another learned potential climbed from 32 copies of the lowest tops. DFT tried 4 of the lowest paths, and a lower one may exist. Moves between sites and conformers are taken to be faster than the step. One calculator jumped between all these structures, which is the likely cause of any warning on its trajectory's energy.", "known_errors": ["Against 15 barriers of small molecules on Ru, Rh, Ir and NiAl, derived from measurements (three are those of functionals that match molecular beams, one of them RPBE), the mean absolute error was 0.41 eV (46% of the mean size) in rev-vdW-DF2, 0.50 (55%) in r²SCAN+rVV10, 0.35 (39%) in optB88-vdW and 0.16 (18%) in RPBE. On average rev-vdW-DF2 put the 7 from the gas 0.56 eV (77%) too low, the 5 splittings on the surface 0.29 eV (31%) too low and the 3 recombinations 0.28 eV (22%) too high. In rev-vdW-DF2, 29 differences between them of over 0.2 eV (0.87 on average) were 58% off, and 86% had the right sign. So rev-vdW-DF2 missed our pass mark (0.2 eV and 25%, with differences under 50% off and 85% right in sign). RPBE met it. Trends between faces are barely tested. No measured case had a halogen, a precursor or a large ligand, or was on Mo or a silicide.", "A random 162 steps were searched again on PET-MAD alone, about three times as hard and from another seed. In rev-vdW-DF2 its top was over 0.1 eV lower (about 14% of a typical barrier) in 24, and that much higher in 11. Only 10 of the lower ones were converged saddles that lead to the products, and those were at most 0.5 eV lower.", "As a test of the program alone, VASP made r²SCAN+rVV10 single points on the same structures for 1099 steps of smaller fragments without spin. Its barriers differed from our DFT code's by a mean 0.004 eV (0.6% of their mean size), and by at most 0.03."], "outcome": "The top is a saddle that was converged on DFT's forces, with a negative curvature along its mode. DFT relaxations from its two sides gave the structures before and after it. Those could stop at 0.05 eV/Å, so either may be a shelf and no true minimum.", "top_above_the_reactants_eV": {"rev-vdW-DF2": 0.56, "r²SCAN+rVV10": 0.46, "optB88-vdW": 0.6, "RPBE": 0.51, "range": "0.14 eV, 26% of their mean size (0.14 eV without RPBE)"}, "reaction_energy_eV": {"rev-vdW-DF2": -0.2, "r²SCAN+rVV10": -0.37, "optB88-vdW": -0.14, "RPBE": -0.21, "range": "0.23 eV, 100% of their mean size (0.23 eV without RPBE)", "signs": "agree"}, "rates": {"about": "By transition-state theory, at kT/h over the highest in free energy of the top and the two sides, with no tunnelling, diffusion or count of equivalent paths. Where two fragments meet, a constant is per site, and is to be multiplied by both coverages. The adsorbate's atoms vibrate harmonically on a rigid slab, with imaginary modes and those under 50 cm⁻¹ raised to that, which understates the entropy of what is loosely bound.", "°C": [200, 300, 400], "forward": {"rev-vdW-DF2_zero_point_change_to_the_top_eV": -0.08, "rev-vdW-DF2_prefactor_over_the_top_at_300_°C_per_s": "4.9e+12", "log10_rate_constant_per_s": {"rev-vdW-DF2": [7.6, 8.5, 9.2], "r²SCAN+rVV10": [8.6, 9.4, 9.9], "optB88-vdW": [7.1, 8.1, 8.8], "RPBE": [8.1, 8.9, 9.5], "range": [1.5, 1.3, 1.1], "range_without_RPBE": [1.5, 1.3, 1.1]}}, "backward": {"rev-vdW-DF2_zero_point_change_to_the_top_eV": -0.03, "rev-vdW-DF2_prefactor_over_the_top_at_300_°C_per_s": "1.7e+13", "log10_rate_constant_per_s": {"rev-vdW-DF2": [5.4, 6.8, 7.8], "r²SCAN+rVV10": [4.7, 6.3, 7.4], "optB88-vdW": [5.6, 7.0, 8.0], "RPBE": [5.8, 7.2, 8.1], "range": [1.1, 0.9, 0.7], "range_without_RPBE": [0.9, 0.7, 0.6]}}}, "in_rev-vdW-DF2": {"apart": {"SiH2I*": "Si to 2 Ti; H to 1 Ti; I to 1 Ti", "H*": "H to 2 Ti", "SiHI*": "Si to 3 Si and 2 Ti; H to 1 Ti; I to 1 Ti"}, "along_the_path": {"before": {"eV_against_the_top_on_the_structures_mesh": -0.19, "parting_Si1–H2_Å": 1.58, "bonded": "Si to 1 Si and 1 Ti; H to 1 Ti; I to 1 Ti"}, "top": {"eV_against_the_top_on_the_structures_mesh": 0.0, "parting_Si1–H2_Å": 2.05, "bonded": "Si to 1 Si and 2 Ti; H to 1 Si and 1 Ti; I to 1 Ti"}, "after": {"eV_against_the_top_on_the_structures_mesh": -0.01, "parting_Si1–H2_Å": 2.33, "bonded": "Si to 1 Si and 2 Ti; H to 1 Si and 1 Ti; I to 1 Ti"}}, "at_the_top": {"bonds_to_the_slab_Å": {"Si1–Si(s)": [2.31], "Si1–Ti(s)": [2.44, 3.04], "H2–Si(s)": [1.81], "H2–Ti(s)": [1.88], "I4–Ti(s)": [2.74]}, "own_bonds_Å": {"Si1–H3": 1.49, "Si1–I4": 2.78}, "bader_charge_e": -0.81, "bader_charges_e": {"Si1": 0.65, "H2": -0.4, "H3": -0.61, "I4": -0.45}, "work_function_eV": {"clean": 4.38, "with_it": 4.36}, "d_band_centre_of_the_bonded_atoms_when_clean_eV": 1.09, "largest_move_of_a_slab_atom_Å": 0.21, "wavenumbers_cm-1": "394i 22 27 102 165 229 326 446 558 634 1281 2124", "structure_Å": "Si1 0.00 0.00 1.63; H2 -1.33 -1.42 0.99; H3 0.48 -0.42 2.98; I4 -1.32 2.16 2.78; Ti(s) -0.51 -0.86 -0.60; Ti(s) -1.44 2.15 0.04; Si(s) 1.24 1.03 -0.03; Si(s) -2.66 -2.12 -0.03"}}, "run_times": ["a search for a fragment's poses with the learned potential PET-MAD (76 atoms): 118 s on 16 vCPUs (AMD EPYC).", "a search for a step's saddles with the learned potential PET-MAD (76 atoms): 391 s on 16 vCPUs (AMD EPYC).", "rev-vdW-DF2 search for a saddle and its ends in our DFT code, with the learned potential PET-MAD choosing the steps, 2 runs (76 atoms): 252 to 1,655 s each on 16 vCPUs (AMD EPYC, Intel Xeon).", "rev-vdW-DF2 relaxation of a slab in our DFT code (72 atoms): 31 s on 16 vCPUs (AMD EPYC).", "rev-vdW-DF2 single point on a slab in our DFT code, with a search for lower electronic states, 3 runs (72 to 76 atoms): 14 to 703 s each on 16 vCPUs (AMD EPYC, Intel Xeon).", "r²SCAN+rVV10 single point on a slab in our DFT code, with a search for lower electronic states, 2 runs (72 to 76 atoms): 104 to 202 s each on 16 vCPUs (AMD EPYC).", "optB88-vdW single point on a slab in our DFT code, with a search for lower electronic states, 2 runs (72 to 76 atoms): 31 to 110 s each on 16 vCPUs (AMD EPYC, Intel Xeon).", "RPBE single point on a slab in our DFT code, with a search for lower electronic states, 2 runs (72 to 76 atoms): 40 to 56 s each on 16 vCPUs (Intel Xeon).", "searches for saddles and their ends with a learned potential, and not DFT (76 atoms): 22 s on one shared H100.", "rev-vdW-DF2 force constants of an adsorbate by finite differences in our DFT code (76 atoms): 224 s on 16 vCPUs (AMD EPYC)."]}